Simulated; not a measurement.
{"series": "Mo adatoms at steps of Ru", "what_changes": "the step", "about": "These values are gathered from the members' own records, and the series may have further members that aren't given here. A pair of members is compared in the methods that have both. The methods disagree on it if two put it in opposite orders, each by more than any stated margin, and it's otherwise too close to tell if one is within that margin. Signs are counted likewise. A percentage is null where the mean size is within the margin. Agreement between methods doesn't show that they're right.", "quantities": [{"quantity": "Ehrlich–Schwoebel barrier, by a hop, in eV", "methods_and_checks": ["Plane-wave PAW in the DFT code. Sites and paths were searched on a learned potential that was corrected to each member's first method, and were converged in every semilocal one, while any hybrid's values are single points. The steps lie only four to six rows apart, and wider terraces weren't tried. That, the slab's thinness and its k-mesh can each move a small value by a large part of itself. An Ehrlich–Schwoebel barrier is the descent's saddle less that of the terrace's hop. Against 5 measured barriers along steps, r²SCAN+rVV10's median error is 35% (0.27 eV), and against 10 measured Ehrlich–Schwoebel barriers it is 0.15 eV (120% of their mean size), with 0.68 eV the worst. PBEsol's are 39% and 136%, and RPBE's 30% and 98%. Always guessing the median measured value would err by 18% and 0.05 eV (44%), so both miss our marks. It was noticed afterwards that one measured descent probably counts from a trap at the step's brink. Counted so, r²SCAN+rVV10's median error falls to 0.10 eV (85%), which still misses. Real steps have kinks, at which descent can be easier."], "members": [{"member": "a B step (with a triangular microfacet) of Ru(0001)", "note": "Its own record lists a doubt."}, {"member": "an A step (with a square microfacet) of Ru(0001)", "note": "Its own record lists a doubt.", "r²SCAN+rVV10": 0.773, "RPBE": 0.696}]}, {"quantity": "Ehrlich–Schwoebel barrier, by exchange, in eV", "methods_and_checks": ["Plane-wave PAW in the DFT code. Sites and paths were searched on a learned potential that was corrected to each member's first method, and were converged in every semilocal one, while any hybrid's values are single points. The steps lie only four to six rows apart, and wider terraces weren't tried. That, the slab's thinness and its k-mesh can each move a small value by a large part of itself. An Ehrlich–Schwoebel barrier is the descent's saddle less that of the terrace's hop. Against 5 measured barriers along steps, r²SCAN+rVV10's median error is 35% (0.27 eV), and against 10 measured Ehrlich–Schwoebel barriers it is 0.15 eV (120% of their mean size), with 0.68 eV the worst. PBEsol's are 39% and 136%, and RPBE's 30% and 98%. Always guessing the median measured value would err by 18% and 0.05 eV (44%), so both miss our marks. It was noticed afterwards that one measured descent probably counts from a trap at the step's brink. Counted so, r²SCAN+rVV10's median error falls to 0.10 eV (85%), which still misses. Real steps have kinks, at which descent can be easier."], "members": [{"member": "a B step (with a triangular microfacet) of Ru(0001)", "note": "Its own record lists a doubt."}, {"member": "an A step (with a square microfacet) of Ru(0001)", "note": "Its own record lists a doubt.", "r²SCAN+rVV10": 0.095, "RPBE": 0.091}]}, {"quantity": "energy at the step's foot, from the terrace, in eV", "methods_and_checks": ["Plane-wave PAW in the DFT code. Sites and paths were searched on a learned potential that was corrected to each member's first method, and were converged in every semilocal one, while any hybrid's values are single points. The steps lie only four to six rows apart, and wider terraces weren't tried. That, the slab's thinness and its k-mesh can each move a small value by a large part of itself. It is negative where the step's foot binds the adatom more strongly than the terrace does. It wasn't checked against measurements."], "members": [{"member": "a B step (with a triangular microfacet) of Ru(0001)", "note": "Its own record lists a doubt."}, {"member": "an A step (with a square microfacet) of Ru(0001)", "note": "Its own record lists a doubt."}]}, {"quantity": "adsorption energy at the step's foot, in eV", "methods_and_checks": ["Plane-wave PAW in the DFT code. Sites and paths were searched on a learned potential that was corrected to each member's first method, and were converged in every semilocal one, while any hybrid's values are single points. The steps lie only four to six rows apart, and wider terraces weren't tried. That, the slab's thinness and its k-mesh can each move a small value by a large part of itself. An adsorption energy is from the clean slab and the free atom, and is negative where the atom binds. Against 26 measured adsorption energies of metal atoms, nearly all on metals, r²SCAN+rVV10's median error is 26% (0.53 eV; always guessing the measured median gives 15%), and it binds too strongly in 21. That misses our mark of 10%."], "members": [{"member": "a B step (with a triangular microfacet) of Ru(0001)", "note": "Its own record lists a doubt.", "PBEsol": -6.605, "r²SCAN+rVV10": -5.469, "RPBE": -5.112}, {"member": "an A step (with a square microfacet) of Ru(0001)", "note": "Its own record lists a doubt.", "PBEsol": -7.073}]}]}